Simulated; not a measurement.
{"formula": "Co3NiAl4", "space_group": "P4/mmm", "property": "orbital make-up of the electronic states", "method": {"name": "r²SCAN, with Löwdin's projections of the states", "program": "our DFT code", "known_error": "In our tests on 61 crystals, our DFT code and VASP agreed within 0.05 eV on a centre and 1 point on a share nine times in ten, but another choice of orbitals often changes a share by 10 to 60% of itself, and typically moves a centre by 0.1 eV, or by 0.3 for an early metal's d and 0.7 for a metal's p."}, "notes": ["Our DFT code projects the states on free atoms' orbitals, made orthogonal by Löwdin's method, and our own script averages over energy, so counts and shares are approximate.", "A shell's centre is the mean energy of the middle 80% of its filled states, over all its element's atoms, and its marks are the means around their 10% and 90% points. Its count includes its share of the bonds, so a formally empty shell has one too.", "Energies are from the Fermi level, and states are counted down to −12 eV, or −17 for Al 3p. A shell may have gaps between its marks, so its centre is a mean and needn't be a level. Weight in a distant band can pull a mark far out, and the centre too.", "Densities of states are of both spins, and are converged to about 5%, except beside narrow peaks and in dips. Those at the Fermi level are averaged over about 0.1 eV, so beside a steep edge they take in its tail.", "The rest of the states lies in shells that aren't named, such as most elements' outer s, or in no orbital, as between the atoms. Most metals' empty p shells aren't projected on, so their neighbours' counts and shares take in part of that weight.", "The remaining notes are on the crystal's structure and ground state.", "r²SCAN puts the magnetic metals Cr, Fe and Co too low in energy beside many of their compounds, so one that has been made can seem unstable, most of all where that element is among its competing phases.", "r²SCAN can give a metal moments that are too large, or that the real one lacks, and can choose the wrong order."], "caution": "The crystal's structure or ground state is in some doubt; see the notes after the results.", "structure": {"cell": {"a": 2.846, "c": 11.359}, "sites": [["Co", "1a", 0, 0, 0], ["Co", "2g", 0, 0, 0.2507], ["Ni", "1b", 0, 0, 0.5], ["Al", "2h", 0.5, 0.5, 0.1243], ["Al", "2h", 0.5, 0.5, 0.3725]], "relaxed_in": "r²SCAN", "starting_structure": "a calculated one from the Alexandria database"}, "values": {"filled_shells": {"Co 3d": {"electrons_per_atom": 8.1, "centre_eV": -2.0, "lower_mark_eV": -4.0, "upper_mark_eV": -0.9}, "Ni 3d": {"electrons_per_atom": 9.0, "centre_eV": -2.54, "lower_mark_eV": -4.2, "upper_mark_eV": -1.3}, "Al 3p": {"electrons_per_atom": 2.3, "centre_eV": -4.45, "lower_mark_eV": -8.4, "upper_mark_eV": -1.5}}, "states_at_the_fermi_level_per_eV_per_atom": 0.29, "mean_states_per_eV_per_atom_in_ranges_from_the_fermi_level": {"−1.5 to 0 eV": 0.9, "−0.3 to 0 eV": 0.31, "0 to 0.3 eV": 0.3, "0 to 1.5 eV": 0.39}, "shares_at_the_fermi_level_percent": {"Co 3d": 48, "Al 3p": 23, "Ni 3d": 18, "the rest": 12}, "states_at_the_fermi_level_per_eV_per_atom_of_its_element": {"Co 3d": 0.37, "Ni 3d": 0.41, "Al 3p": 0.13}}, "ground_state": {"method": "r²SCAN", "program": "our DFT code", "energy_above_hull_meV_per_atom": 5, "magnetic_order": "antiferromagnetic"}, "notes_on_the_results": {"notes": ["Within 1.5 eV of the Fermi level the density of states, per eV and atom and averaged over about 0.1 eV, is highest (2.08) at the lower end of that range. Within 1.5 eV of the Fermi level it is lowest (0.29) at +0.05 eV.", "The remaining notes are on the crystal's structure and ground state.", "In its magnetic order, a distortion strains the crystal by up to 1.2%, which is averaged out in the structure that is given."]}, "run_times": {"this_property": ["Our DFT code, r²SCAN single point with density of states (16 atoms, 252 k-points, 1,656-point k-mesh for the density of states, spin-polarised): 91 s on 16 vCPUs (AMD EPYC)."]}}